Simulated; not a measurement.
{"formula": "Li3MnV2Se6", "space_group": "C2/m", "property": "magnetic ground state among collinear orders", "method": {"name": "r²SCAN", "program": "dft", "known_error": "On metals of V to Ni other than oxides and halides in our tests, it told rightly whether a magnet has a net moment or is an antiferromagnet in 82 of 96, made strong magnets' net moments 14% too large on average, and gave moments to 13 of 22 that have no magnetic order. Its competing phases and elements may have used any of our builds. Put on one zero, their energies agreed within 0.13 meV per atom in nine of ten, but about one magnetic run in fifty ended in another state."}, "notes": ["The moments are spins alone, and a site's is that within a sphere whose radius is about 0.4 of its atom's shortest bond.", "A label such as Se1 counts that element's sites, in the structure's order.", "The polarisation is averaged over about 0.1 eV.", "Without a U, r²SCAN can turn an insulating sulfide or selenide with moments into a metal, as r²SCAN did GaV₄S₈ in our tests, though most such metals had no gap in HSE06 either.", "r²SCAN can give a metal moments that are too large, or that the real one lacks, and can choose the wrong order."], "caution": "Some of these results are doubtful; see the notes after them.", "values": {"magnetic_order": "ferromagnetic", "kind_of_order_is_decided_in_this_method": true, "net_moment_μB_per_formula_unit": 8.0, "magnetisation_T": 0.42, "site_moments_μB": {"Mn": 4.01, "V": 1.88, "Se1": -0.07, "Se2": -0.1, "Se3": -0.1}, "spin_polarisation_at_fermi_level_percent": 100, "whole_band_gap_of_the_insulating_spin_eV": 1.4, "list_of_orders": [{"order": "parallel spins", "energy_meV_per_magnetic_atom": 0}, {"order": "spins opposed in none of the V–V pairs at 3.34 Å, none of the Mn–V pairs at 3.87 Å and half at 6.59 Å", "energy_meV_per_magnetic_atom": 9.9}, {"order": "spins opposed in none of the V–V pairs at 3.34 Å, none of the Mn–V pairs at 3.87 Å and all at 6.59 Å", "energy_meV_per_magnetic_atom": 19.6}, {"order": "Mn opposed to V (spins opposed in none of the V–V pairs at 3.34 Å, all of the Mn–V pairs at 3.87 Å and all at 6.59 Å)", "energy_meV_per_magnetic_atom": 43}, {"order": "spins opposed in all of the V–V pairs at 3.34 Å, none of the Mn–V pairs at 3.87 Å and all at 6.59 Å", "energy_meV_per_magnetic_atom": 115}]}, "structure": {"cell": {"a": 16.613, "b": 3.712, "c": 7.577, "beta": 106.12}, "sites": [["Li", "2a", 0, 0, 0], ["Li", "4i", 0.334, 0, 0.6453], ["Mn", "2c", 0, 0, 0.5], ["V", "4i", 0.3212, 0, 0.1481], ["Se", "4i", 0.1652, 0, 0.607], ["Se", "4i", 0.167, 0, 0.0776], ["Se", "4i", 0.4895, 0, 0.2567]], "relaxed_in": "r²SCAN", "starting_structure": "a calculated one, made by putting other elements into a structure from the Materials Project or the Crystallography Open Database and relaxing it with the learned potential PET-OMat"}, "ground_state": {"method": "r²SCAN", "program": "dft", "energy_above_hull_meV_per_atom": 13}, "notes_on_the_results": {"notes": ["By their coarse meshes of k-points, the list's energies can be several meV off.", "This is the lowest state found from 13 collinear starts. The list's distances and energies, per Mn or V atom, are from rougher runs with fewer k-points, on the structure relaxed from parallel spins. With the two compared states relaxed and with the full k-points, the best other state of short period (spins opposed in none of the V–V pairs at 3.34 Å, none of Mn–V at 3.87 Å and all at 6.59 Å) lies 19.6 meV per Mn or V atom higher. An order that turns over less often, as with two layers up and two down, or unevenly, as with one spin in four, lies closer to parallel spins, at +10.1 meV per Mn or V atom with the full k-points, but isn't counted as the best other state. The list leaves out further states, from +61 up.", "It is a half-metal, with its gap in the minority spin."]}}